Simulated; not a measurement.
{"formula": "WMoS4", "space_group": "P-6m2", "property": "point defect", "of": {"defect": "W vacancy"}, "method": {"name": "HSE06 supercell at one k-point, with the atoms held where r²SCAN+rVV10 left them after a search in PBEsol, and corrected for its size", "program": "VASP 6.6.1, with our DFT code for the band gap and the permittivities, and pydefect 0.10.1 for the correction", "known_error": "This sort of defect wasn't checked systematically, but donors' levels deeper than 0.1 eV were 0.3 eV from measured ones on average, and anion vacancies' 0.5 eV."}, "notes": ["Charges from +2 to −4 were calculated, in a supercell of 54 atoms whose images lie 9.5 Å apart. There, at one mean-value k-point, away from Γ, VASP relaxed 46 defect structures with PBEsol, and then, with r²SCAN+rVV10, the best at each charge that the defect held. A relaxation stops, often at its first step in the second functional, once it is predicted to gain under 4 meV more in the first or 8 meV in the second, and that gain is counted. One that runs out of steps may have up to 50 meV left. The size correction (after Kumagai and Oba) uses a static permittivity of 5.6 to 14.1 by axis.", "Each charge's spin was chosen at a k-point that splits degenerate levels, and in PBEsol unless another came close there, so a higher one may be the true one."], "caution": "Some of these results are doubtful; see the notes after them.", "structure": {"cell": {"a": 3.171, "c": 12.464}, "sites": [["W", "1a", 0, 0, 0], ["Mo", "1d", "1/3", "2/3", 0.5], ["S", "2g", 0, 0, 0.3751], ["S", "2h", "1/3", "2/3", 0.1253]], "relaxed_in": "r²SCAN+rVV10", "starting_structure": "a calculated one from the Alexandria database"}, "values": {"host_band_gap_eV": 1.37, "stable_charges": [0, -1, -2], "transition_levels": [{"charges": "0/-1", "above_valence_band_eV": 0.42, "below_conduction_band_eV": 0.94}, {"charges": "-1/-2", "above_valence_band_eV": 1.09, "below_conduction_band_eV": 0.28}]}, "ground_state": {"method": "r²SCAN+rVV10", "program": "our DFT code", "energy_above_hull_meV_per_atom": 0, "magnetic_order": "none"}, "notes_on_the_results": {"notes": ["VASP then ran HSE06 on five of the defect's structures and on the perfect cell, with the atoms held. Those are the states that were stable in r²SCAN or might become so, and the hybrid hasn't tested any other charge. The valence-band top is the perfect cell's highest level, moved by r²SCAN's step from its k-point to the true top, and the gap of 1.4 eV is HSE06's by our DFT code. These values leave out spin–orbit coupling, which narrows the ground state's gap by 0.02 eV.", "As the Fermi level rises through the gap, the defect's charge goes from 0 to −1, then −2. (0/−1) lies 0.42 eV above the valence-band top and 0.94 eV below the conduction-band bottom. (−1/−2) lies 1.09 eV above the valence-band top and 0.28 eV below the conduction-band bottom. No positive state was found to be stable in the gap (though the crossing (+1/0) lies only 0.15 eV inside the valence band).", "Counting from the valence-band top, the study from r²SCAN+rVV10's energies, in the same gap, has (0/−1) at 0.43 eV; (−1/−2) at 1.02 eV.", "At a charge of −2, with two unpaired electrons and 82% of the atoms' spin on six W, its 6 nearest S (at first 2.41 Å away) move by under 0.05 Å on average. At a charge of −1, with one unpaired electron and 73% of the atoms' spin on four W, its 6 nearest S (at first 2.41 Å away) move by under 0.05 Å on average. At a charge of 0, its 6 nearest S (at first 2.41 Å away) move about 0.05 Å outwards.", "At a charge of −2 or above, the vacancy's holes can bond the anions around it in many ways. So further starting structures brought those anions together, or moved one towards the empty site. The most promising new structures, if any, were also relaxed in r²SCAN+rVV10, and count where it finds them clearly lower. A still lower one isn't ruled out. That near the conduction-band bottom, and at so high a charge, (−1/−2) may not lie in the gap at all, given the error of the correction for the cell's size.", "The remaining notes are on the crystal's structure and ground state.", "The crystal's relaxation began in space group P3m1 with 6 atoms in the primitive cell, and ended within 0.03 Å of the higher symmetry of space group P-6m2.", "At its size, the gap in r²SCAN+rVV10 is typically 20 to 40% too narrow, by our tests, and can be under half the real one."]}, "run_times": {"this_property": ["Our DFT code, r²SCAN single point, 2 runs (6 atoms): 5 s (98 k-points) and 8 s (432 k-points) on 4 vCPUs (AMD EPYC).", "Our DFT code, r²SCAN single point with band energies, 3 runs (6 atoms, 225 k-points): from 5 s (bands at 17 k-points) to 13 s (bands at 179 k-points) on 4 vCPUs (AMD EPYC), summing to 24 s.", "Our DFT code, HSE06 single point with band energies (6 atoms, 225 k-points, bands at 1 k-point): 37 s on 16 vCPUs (AMD EPYC).", "Our DFT code, HSE06 single point (6 atoms, 225 k-points): 27 s on 16 vCPUs (AMD EPYC).", "Our DFT code, r²SCAN DFPT Γ-point phonons, permittivity and Born charges with their ground state (6 atoms, 225 k-points, 4,704-point non-uniform k-mesh for the field's response in a reduced basis): 7.6 min on 16 vCPUs (AMD EPYC).", "pydefect, finite-size charge corrections, 47 runs: 2 to 3 s each on 4 vCPUs (AMD EPYC), summing to 2.1 min.", "Its runs, timed or not, include those on the perfect crystal, and the semilocal search for the defect's structures."]}}